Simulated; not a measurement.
{"formula": "Ta5Cr4Mn", "space_group": "P4/mmm", "property": "relaxed structure and formation energy", "method": {"name": "r²SCAN", "program": "our DFT code", "known_error": "On magnetic metals in our tests, it missed measured formation enthalpies by 0.08 eV per atom and volumes by 2% on average. Its competing phases and elements may have used any of our builds. Put on one zero, their energies agreed within 0.13 meV per atom in nine of ten, but about one magnetic run in fifty ended in another state."}, "notes": ["A learned potential took the relaxation's first steps, and DFT finished it. No distortion of lower symmetry was looked for, except any that an order of spins or orbitals brings, so the crystal may be unstable against one.", "The values with spin–orbit coupling rest on a further run, with no atom moved and the spins started along c. All the others leave it out. In our tests on six compounds, our DFT code and VASP differed by 0.01 eV per atom on average in the coupling's effect on the formation energy.", "The hull is built from a list of measured and predicted phases of these elements, in the same method. Most of those were relaxed by a learned potential and then loosely by DFT, which in a few left the potential's cell as it was.", "In our tests the cohesive energies of 22 transition metals missed by 0.4 eV per atom on average, and a compound carries its elements' errors in proportion.", "The states at the Fermi level are averaged over about 0.1 eV.", "A label such as Ta1 counts that element's sites, in the structure's order.", "The formation energy is relative to bcc Ta, antiferromagnetic bcc Cr and antiferromagnetic δ-Mn (lower in r²SCAN than its usual form).", "Our list of phases has no other structure of this formula, so none was compared.", "r²SCAN puts the magnetic metals Cr, Fe and Co too low in energy beside many of their compounds, so one that has been made can seem unstable, most of all where that element is among its competing phases. In our tests, the formation energies of CoSb, Co₂P, Zr₂Co, HfCo₂, FeGe, FeSi and Cr₃Si lay about 0.1 to 0.2 eV per atom above measured ones, but those of Pt's alloys with Cr or Fe (CrPt₃, FePt, FePt₃ and Fe₃Pt) lay about as far below.", "r²SCAN can give a metal moments that are too large, or that the real one lacks, and can choose the wrong order."], "structure": {"cell": {"a": 3.079, "c": 15.494}, "sites": [["Ta", "1a", 0, 0, 0], ["Ta", "2g", 0, 0, 0.2013], ["Ta", "2g", 0, 0, 0.4024], ["Cr", "2h", 0.5, 0.5, 0.1012], ["Cr", "2h", 0.5, 0.5, 0.3012], ["Mn", "1d", 0.5, 0.5, 0.5]], "relaxed_in": "r²SCAN", "before_relaxation": {"source": "a calculated one from the Alexandria database", "space_group": "P4/mmm", "cell": {"a": 3.089, "c": 15.481}, "sites": [["Ta", "1a", 0, 0, 0], ["Ta", "2g", 0, 0, 0.2011], ["Ta", "2g", 0, 0, 0.4013], ["Cr", "2h", 0.5, 0.5, 0.1003], ["Cr", "2h", 0.5, 0.5, 0.3011], ["Mn", "1d", 0.5, 0.5, 0.5]]}}, "values": {"formation_energy_eV_per_atom": 0.037, "energy_above_hull_meV_per_atom": 68, "cohesive_energy_eV_per_atom": 5.66, "band_gap_eV": 0.0, "states_at_fermi_level_per_eV_per_atom": 0.64, "unenhanced_sommerfeld_coefficient_mJ_per_K2_per_mol_of_atoms": 1.52, "density_g_per_cm3": 13.2, "volume_Å3_per_atom": 14.69, "magnetic_order": "antiferromagnetic", "kind_of_order_is_decided_in_this_method": true, "net_moment_μB_per_formula_unit": 0.0, "formation_energy_with_spin_orbit_eV_per_atom": 0.025, "band_gap_with_spin_orbit_eV": 0.0, "states_at_fermi_level_with_spin_orbit_per_eV_per_atom": 0.64, "dimensions_of_bonding": 3, "is_polar": false, "nearest_neighbours_Å": {"Ta–Mn": 2.65, "Ta–Cr": 2.67}, "neighbours": {"Ta1": "8 Cr at 2.68 Å and 6 Ta (4 at 3.08 and 2 at 3.12 Å)", "Ta2": "8 Cr at 2.67 Å and 6 Ta (4 at 3.08 and 2 at 3.12 Å)", "Ta3": "4 Mn at 2.65 Å, 4 Cr at 2.68 Å and 6 Ta (1 at 3.03, 4 at 3.08 and 1 at 3.12 Å)", "Cr1": "8 Ta (4 at 2.67 and 4 at 2.68 Å) and 6 Cr (4 at 3.08, 1 at 3.10 and 1 at 3.14 Å)", "Cr2": "8 Ta (4 at 2.67 and 4 at 2.68 Å), 5 Cr (4 at 3.08 and 1 at 3.10 Å) and 1 Mn at 3.08 Å", "Mn": "8 Ta at 2.65 Å, 4 Mn at 3.08 Å and 2 Cr at 3.08 Å"}, "lowest_mixture_of_other_formulas": [{"formula": "Ta", "space_group": "P-42_1m", "share_of_atoms": 0.4, "formation_energy_eV_per_atom": -0.01, "lies_below_the_elements_reference": true, "structure_is_from": "the Materials Project"}, {"formula": "Cr", "share_of_atoms": 0.4}, {"formula": "TaMn", "space_group": "Pm-3m", "share_of_atoms": 0.2, "formation_energy_eV_per_atom": -0.131, "structure_is_by_analogy": true}], "energy_above_that_mixture_meV_per_atom": 68}, "run_times": {"relaxation_and_ground_state": ["The learned potential PET-OMat, first guess at the structure, which DFT may not use (10 atoms): 7 s on 4 vCPUs (AMD EPYC).", "Our DFT code, r²SCAN single point, 20 runs (10 atoms): from 11 s (256 k-points, light settings) to 71 s (576 k-points, spin-polarised) on 4 vCPUs (Intel Xeon), summing to 14 min.", "Our DFT code, r²SCAN single point, 21 runs (spin-polarised, light settings): from 12 s to 71 s (both of those: 20 atoms, 128 k-points) on 16 vCPUs, summing to 11 min.", "Our DFT code, r²SCAN relaxation, 9 runs (10 atoms, spin-polarised): from 13 s (576 k-points, 5 steps) to 28 s (256 k-points, 7 steps) on 16 vCPUs, summing to 3.0 min.", "Our DFT code, r²SCAN single point (10 atoms, 256 k-points, spin-polarised, light settings): 84 s on 4 vCPUs (Intel Xeon).", "Our DFT code, r²SCAN single point (20 atoms, 128 k-points, spin-polarised, light settings): 3.4 min on 16 vCPUs (Intel Xeon).", "Our DFT code, r²SCAN single point with band energies (10 atoms, 576 k-points, bands at 162 k-points, spin-polarised): 33 s on 16 vCPUs (Intel Xeon).", "Our DFT code, r²SCAN single point with density of states (10 atoms, 162 k-points, 1,296-point k-mesh for the density of states, spin-polarised): 9 s on 16 vCPUs (AMD EPYC).", "Our DFT code, r²SCAN+SOC single point with density of states (10 atoms, 162 k-points, 1,296-point k-mesh for the density of states): 20 s on 16 vCPUs (AMD EPYC).", "Together these used 5.9 vCPU-hours."]}}